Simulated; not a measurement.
{"material": "amorphous Nb₅₃Ta₄₇ oxide", "family": "optical oxide films and glasses", "design": {"base": "Nb", "second": "Ta", "second_percent": 47, "third": null, "third_percent": 0, "fourth": null, "fourth_percent": 0}, "nominal_atomic_percent": {"Nb": 15.14, "O": 71.43, "Ta": 13.43}, "method": "One cell of this glass, which learned potentials quenched from the melt and DFT then relaxed. One cell's values scatter about the glass's. Springs kept the hot anions from pairing. So fast a quench leaves more disorder than a real glass has, and the composition may really crystallise or unmix. VASP then calculated the cells in r²SCAN+rVV10 at one k-point, without spin. A cell counts as relaxed if no force is over 0.15 eV/Å. A learned potential proposes how the ions follow a strain or a field, and directions in which it slides are pinned. That can leave one cell's modulus a fifth too high. The moduli are Voigt's averages, an upper bound. Neighbours are counted within 1.32 times the cation's usual distance to its three nearest anions, and their means are over the cations. The mean bond length averages each kind of bond's median. The formation energy is from the elements' crystals and molecules, whose runs had their own cutoff and k-meshes, with no correction. The electrons' responses are plain r²SCAN's. The spectrum is of independent electrons on a finer mesh, with the empty bands raised by HSE06's shift. Tauc's line is fitted where α is 30,000 to 200,000 per cm, and no gap is given where it ends well below the cells' lowest transitions. The index is at 633 nm, from ε∞ in a finite field, with that spectrum's dispersion.", "check_against_measurements": {"summary": "Against measurements on dense films and bulk glasses of oxides and oxynitrides, this method's mean error, and its root-mean-square error in a change, were: density 1% low and 5% (45 cases); Young's modulus 18% low and 21% (29 cases); index 1% high and 3% (34 cases); dielectric constant κ 3% low and 37% (76 cases); Tauc gap 13% low and 23% (31 cases, and 1 with no value). Over amorphous materials of all sorts, they were 1% high and 2% for 50 bond lengths, and 1% high and 13% for 53 coordination numbers. No formation energy or thermal conductivity was compared.", "properties": {"density": {"bar": "met", "least_change_taken_as_resolved": "12%"}, "Young's modulus": {"bar": "missed, with an error in a change of 21% (23% among films), against a bar of 11% and 64% for predicting no change", "least_change_taken_as_resolved": "26%"}, "refractive index": {"bar": "missed, with an error in a change of 4.1% among films, against a bar of 3.5% and 19% for predicting no change", "least_change_taken_as_resolved": "7%"}, "dielectric constant κ": {"bar": "missed, with an error in a change of 37% (45% among films), against a bar of 15% and 90% for predicting no change", "least_change_taken_as_resolved": "57%"}, "Tauc gap": {"bar": "missed, with an error in a change of 23%, against a bar of 9% and 39% for predicting no change", "least_change_taken_as_resolved": "26%"}, "mean bond length": {"bar": "missed, with an error in a change of 2.7% among films, against a bar of 2% and 22% for predicting no change", "least_change_taken_as_resolved": "4%"}, "mean coordination number": {"bar": "missed, with an error in a change of 13% (15% among films), against a bar of 10% and 69% for predicting no change", "least_change_taken_as_resolved": "17%"}}}, "atoms_in_the_cell": {"Nb": 15, "O": 70, "Ta": 13}, "density_g_per_cm3": 5.299, "youngs_modulus_gpa": 66.702, "mean_coordination": 5.536, "mean_bond_length_angstrom": 1.961, "formation_energy_ev_per_atom": -2.91, "static_dielectric_constant": 17.371, "refractive_index": 2.054, "tauc_gap_ev": 4.267, "bulk_modulus_gpa": 51.451, "shear_modulus_gpa": 25.976, "electronic_dielectric_constant": 4.019, "hse06_gap_between_levels_at_gamma_ev": 4.324, "failures": [], "structure_from_the_learned_potential": {"cubic_cell_side_angstrom": 11.56, "positions_angstrom": {"Nb": [[5.175, 1.546, 9.653], [8.411, 5.576, 0.012], [10.866, 2.155, 10.157], [6.62, 8.284, 2.212], [8.114, 1.952, 0.101], [9.498, 6.59, 3.17], [11.45, 4.187, 1.581], [0.387, 5.925, 6.102], [0.752, 2.651, 4.428], [8.228, 9.984, 4.301], [1.225, 7.583, 2.236], [2.752, 3.417, 0.301], [1.783, 6.134, 9.396], [6.903, 10.107, 10.646], [4.925, 7.366, 9.7]], "O": [[3.637, 8.796, 10.263], [7.461, 5.466, 10.01], [2.598, 3.087, 4.67], [5.516, 11.263, 10.272], [2.309, 4.77, 10.569], [6.389, 4.386, 6.428], [1.56, 10.136, 8.901], [7.269, 10.881, 5.863], [7.697, 6.841, 1.147], [11.381, 9.668, 11.243], [0.928, 5.451, 7.964], [10.323, 9.564, 4.395], [7.019, 2.637, 3.77], [8.902, 2.293, 10.002], [8.093, 11.468, 0.009], [7.751, 10.57, 8.938], [1.102, 0.788, 4.034], [10.377, 0.928, 0.077], [2.063, 5.664, 5.307], [7.986, 3.86, 0.57], [11.194, 0.407, 9.132], [9.673, 10.779, 7.28], [11.268, 10.908, 2.162], [3.432, 4.129, 1.901], [3.589, 0.983, 8.816], [2.228, 11.283, 11.033], [8.998, 9.221, 11.106], [8.671, 8.734, 5.89], [6.496, 8.432, 9.861], [0.76, 5.734, 1.191], [6.301, 1.164, 8.119], [10.188, 8.476, 8.396], [1.27, 2.134, 10.116], [9.929, 6.557, 10.765], [3.9, 2.223, 11.153], [7.838, 5.545, 3.831], [8.599, 1.688, 1.972], [5.456, 3.453, 9.104], [1.061, 4.219, 3.213], [0.116, 3.94, 5.755], [3.231, 6.813, 8.625], [1.247, 2.757, 1.117], [8.979, 0.298, 4.278], [10.162, 5.472, 6.899], [1.413, 9.105, 3.517], [8.759, 3.479, 5.216], [4.854, 6.285, 11.031], [10.855, 7.662, 2.209], [1.325, 1.03, 7.346], [8.838, 10.222, 2.21], [10.663, 2.819, 3.145], [5.249, 7.384, 2.668], [10.816, 3.703, 11.342], [0.137, 10.694, 6.01], [9.018, 1.525, 7.233], [0.208, 7.811, 6.307], [10.785, 1.797, 5.566], [9.759, 5.218, 1.824], [4.911, 4.737, 4.136], [5.738, 6.333, 8.225], [1.964, 8.45, 0.844], [0.819, 7.662, 10.051], [6.371, 1.911, 11.208], [8.308, 8.051, 3.427], [6.566, 9.768, 3.544], [2.534, 6.496, 2.981], [8.368, 4.035, 7.998], [10.722, 6.2, 4.433], [6.216, 9.393, 0.742], [10.918, 2.752, 8.213]], "Ta": [[6.722, 4.296, 4.593], [1.78, 0.514, 9.138], [9.812, 3.636, 6.848], [10.986, 0.696, 7.146], [9.858, 10.69, 0.756], [6.609, 4.684, 8.348], [0.333, 10.581, 3.878], [8.93, 2.055, 3.758], [7.751, 0.13, 7.458], [1.966, 9.513, 10.676], [3.034, 4.764, 3.751], [10.374, 9.146, 6.471], [10.411, 8.277, 10.203]]}}, "structure_relaxed_by_dft": {"cubic_cell_side_angstrom": 11.51, "positions_angstrom": {"Nb": [[5.129, 1.531, 9.622], [8.361, 5.547, 0.044], [10.809, 2.092, 10.132], [6.559, 8.248, 2.216], [8.065, 1.957, 0.153], [9.495, 6.611, 3.138], [11.385, 4.156, 1.572], [0.417, 5.913, 6.05], [0.792, 2.646, 4.403], [8.14, 9.897, 4.345], [1.224, 7.536, 2.2], [2.75, 3.393, 0.294], [1.763, 6.097, 9.352], [6.895, 10.055, 10.612], [4.888, 7.378, 9.635]], "O": [[3.611, 8.804, 10.177], [7.364, 5.423, 10.026], [2.637, 3.077, 4.662], [5.495, 11.204, 10.206], [2.328, 4.761, 10.541], [6.401, 4.335, 6.41], [1.514, 10.09, 8.839], [7.165, 10.741, 5.913], [7.681, 6.843, 1.16], [11.321, 9.627, 11.228], [0.893, 5.408, 7.929], [10.271, 9.532, 4.397], [7.056, 2.596, 3.747], [8.842, 2.254, 9.983], [8.054, 11.424, 0.065], [7.803, 10.618, 8.966], [1.148, 0.791, 3.997], [10.388, 0.892, 0.059], [2.087, 5.637, 5.276], [7.928, 3.833, 0.647], [11.112, 0.393, 9.055], [9.611, 10.772, 7.175], [11.18, 10.885, 2.19], [3.47, 4.089, 1.876], [3.572, 0.96, 8.716], [2.195, 11.274, 10.954], [8.936, 9.166, 11.103], [8.661, 8.634, 5.899], [6.488, 8.417, 9.763], [0.732, 5.731, 1.193], [6.26, 1.17, 8.082], [10.149, 8.495, 8.387], [1.25, 2.136, 10.02], [9.864, 6.495, 10.707], [3.852, 2.158, 11.08], [7.855, 5.527, 3.818], [8.693, 1.623, 1.983], [5.393, 3.438, 9.076], [1.128, 4.189, 3.167], [0.132, 3.879, 5.753], [3.196, 6.786, 8.563], [1.23, 2.737, 1.082], [8.832, 0.252, 4.305], [10.104, 5.519, 6.794], [1.401, 9.047, 3.494], [8.761, 3.486, 5.202], [4.808, 6.316, 10.984], [10.771, 7.689, 2.123], [1.293, 1.066, 7.259], [8.742, 10.123, 2.247], [10.663, 2.863, 3.116], [5.204, 7.304, 2.641], [10.728, 3.68, 11.305], [0.172, 10.64, 5.989], [8.937, 1.57, 7.138], [0.263, 7.786, 6.317], [10.69, 1.715, 5.387], [9.712, 5.211, 1.822], [4.939, 4.712, 4.102], [5.694, 6.316, 8.163], [1.996, 8.41, 0.828], [0.812, 7.638, 10.017], [6.328, 1.887, 11.19], [8.243, 8.003, 3.451], [6.472, 9.689, 3.587], [2.532, 6.474, 2.957], [8.361, 4.09, 8.039], [10.803, 6.194, 4.34], [6.162, 9.354, 0.739], [10.856, 2.715, 8.14]], "Ta": [[6.745, 4.268, 4.565], [1.763, 0.516, 9.046], [9.747, 3.683, 6.853], [10.904, 0.744, 7.069], [9.775, 10.62, 0.811], [6.552, 4.677, 8.327], [0.353, 10.534, 3.886], [8.958, 2.017, 3.796], [7.709, 0.145, 7.431], [1.929, 9.492, 10.628], [3.063, 4.736, 3.711], [10.363, 9.108, 6.464], [10.366, 8.228, 10.187]]}}, "run_times": ["melt and quench on the learned potential PET-MAD-S 1.6 (with VASP's single points, to correct its pressure), 5 runs (98 atoms): 7,313 to 8,286 s each on 4 vCPUs (AMD EPYC).", "r²SCAN+rVV10 relaxation in VASP, 6 runs (98 atoms): 342 to 1,581 s each on 16 vCPUs (AMD EPYC).", "r²SCAN response to a field in VASP, 4 runs (98 atoms): 1,328 to 3,802 s each on 16 vCPUs (AMD EPYC, Intel Xeon).", "r²SCAN response to a field in VASP (again, by damped steps, as the Born charges had missed their sum rule), 2 runs (98 atoms): 6,136 to 6,689 s each on 16 vCPUs (AMD EPYC).", "r²SCAN+rVV10 force constants in VASP, 4 runs (98 atoms): 572 to 1,196 s each on 16 vCPUs (AMD EPYC, Intel Xeon).", "r²SCAN+rVV10 elastic constants in VASP, 6 runs (98 atoms): 1,149 to 1,947 s each on 16 vCPUs (AMD EPYC, Intel Xeon).", "HSE06 levels in VASP, 4 runs (98 atoms): 222 to 351 s each on 16 vCPUs (AMD EPYC, Intel Xeon).", "r²SCAN optical spectrum in VASP, 4 runs (98 atoms): 706 to 1,105 s each on 16 vCPUs (AMD EPYC, Intel Xeon).", "melt and quench on the learned potential PET-MAD-S 1.6 (98 atoms): 7,165 s on 4 vCPUs (AMD EPYC)."]}